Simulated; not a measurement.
{"formula": "KFe2PdI8", "space_group": "P-1", "property": "magnetic ground state among collinear orders", "method": {"name": "r²SCAN+U+rVV10 (U = 2.5 eV on Fe)", "program": "dft", "known_error": "On oxides and halides with a U in our tests, it told rightly whether a magnet has a net moment or is an antiferromagnet in 158 of 184, missed measured ordered moments by 0.3 μB on average, and gave an order to 10 of 11 that really have none. Its competing phases and elements may have used any of our builds. Put on one zero, their energies agreed within 0.13 meV per atom in nine of ten, but about one magnetic run in fifty ended in another state."}, "notes": ["The moments are spins alone, and a site's is that within a sphere whose radius is about 0.4 of its atom's shortest bond.", "A label such as I2 counts that element's sites, in the structure's order.", "The values with spin–orbit coupling rest on a further run, with no atom moved and the spins started along c. All the others leave it out.", "With a U, an order of the d orbitals can distort a crystal far more than it really does."], "caution": "Some of these results are doubtful; see the notes after them.", "structure": {"cell": {"a": 6.93, "b": 7.02, "c": 9.703, "alpha": 82.15, "beta": 86.26, "gamma": 70.82}, "sites": [["K", "1a", 0, 0, 0], ["Fe", "2i", 0.3806, 0.3712, 0.2847], ["Pd", "1b", 0, 0, 0.5], ["I", "2i", 0.2042, 0.7256, 0.7083], ["I", "2i", 0.2408, 0.2243, 0.5254], ["I", "2i", 0.2807, 0.7696, 0.2952], ["I", "2i", 0.3167, 0.2994, 0.0402]], "relaxed_in": "r²SCAN+U+rVV10 (U = 2.5 eV on Fe)", "starting_structure": "a calculated one from the Alexandria database"}, "values": {"magnetic_order": "antiferromagnetic", "kind_of_order_is_decided_in_this_method": true, "net_moment_μB_per_formula_unit": 0.0, "site_moments_μB": {"Fe": [3.56, -3.56], "Pd": [0.39, -0.39], "I2": [0.03, -0.03], "I3": [0.08, -0.08], "I1": [0.04, -0.04]}, "with_spin_orbit": {"sizes_of_spin_moments_μB": {"Fe": 3.55, "Pd": 0.39}}, "without_it_on_the_same_k_points": {"sizes_of_spin_moments_μB": {"Fe": 3.56, "Pd": 0.39}}, "list_of_orders": [{"order": "spins opposed in all of the Fe–Fe pairs at 5.32 Å, none at 5.87 Å and all at 6.03 Å", "energy_meV_per_magnetic_atom": -4.2}, {"order": "the ground state's order (spins opposed in all of the Fe–Fe pairs at 5.32 Å, none at 5.87 Å and none at 6.03 Å)", "energy_meV_per_magnetic_atom": -0.9}, {"order": "spins opposed in all of the Fe–Fe pairs at 5.32 Å, all at 5.87 Å and all at 6.03 Å", "energy_meV_per_magnetic_atom": -0.6}, {"order": "parallel spins on Fe with Pd opposed", "energy_meV_per_magnetic_atom": 0}]}, "ground_state": {"method": "r²SCAN+U+rVV10", "program": "dft", "energy_above_hull_meV_per_atom": 85}, "notes_on_the_results": {"notes": ["By their coarse meshes of k-points, the list's energies can be several meV off.", "The crystal's relaxation began in space group C2/m with 12 atoms in the primitive cell, and didn't keep that symmetry.", "Spins are opposed in all of the Fe–Fe pairs at 5.33 Å and in none at 5.88 Å. The spins form (011) layers 1.8 to 4.0 Å apart, two up and two down.", "This is the lowest state found from 52 collinear starts. The list's distances and energies, per Fe, are from rougher runs with fewer k-points, on the structure relaxed from parallel spins. With the two compared states relaxed and with the full k-points, this state lies 1.5 meV per Fe below the state whose large Fe spins are parallel. The order that is lowest in the list ends 36 meV per Fe above this one. The list leaves out further states, from +2.3 up.", "The electrons with a U may settle in several states, and this is the lowest that a search found in this cell. The orbitals with a U have less symmetry than the starting structure, and the atoms were free to follow. A run that starts from free atoms' orbitals, with high parallel spins, ends instead in a metal. That lies 19 meV per atom above the lowest state that a search of the orbitals finds, with both on a starting guess that a learned potential had relaxed and DFT hadn't.", "The crystal has moments on Pd, which has no U, and in our tests on such compounds the gap in r²SCAN+U+rVV10 was typically a third of HSE06's."]}}